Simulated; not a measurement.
{"formula": "NaLiF2", "space_group": "R-3m", "property": "band gap", "method": {"name": "HSE06, without phonons or spin–orbit coupling, but for the values that name the coupling", "program": "dft"}, "structure": {"cell": {"a": 3.033, "c": 15.074}, "sites": [["Na", "3a", 0, 0, 0], ["Li", "3b", 0, 0, 0.5], ["F", "6c", 0, 0, 0.2409]], "relaxed_in": "r²SCAN", "starting_structure": "a calculated one from the Alexandria database"}, "values": {"band_gap_eV": 9.6, "gap_type": "direct", "valence_top_at": "Γ", "conduction_bottom_at": "Γ", "least_direct_gap_eV": 9.6, "band_gap_with_spin_orbit_eV": 9.58}, "ground_state": {"method": "r²SCAN", "program": "dft", "energy_above_hull_meV_per_atom": 42, "band_gap_eV": 8.24, "magnetic_order": "none"}, "notes_on_the_results": {"notes": ["The gap with spin–orbit coupling is HSE06's, less the 0.02 eV that the coupling takes from the gap in r²SCAN on this structure."], "on_the_method": {"known_error": "In our tests on 19 halides to which it gave over 6 eV, HSE06 was 2 eV narrower than the measured gap on average."}}, "run_times": {"this_property": ["HSE06 single point with band energies (4 atoms, 108 k-points, bands at 2 k-points): 5 s on 16 vCPUs (Intel Xeon).", "r²SCAN+SOC single point with band energies (4 atoms, 256 k-points, with a search for the band edges over many further k-points): 7 s on 4 vCPUs (Intel Xeon).", "Together these used 1.8 vCPU-minutes.", "Of these, the runs added for a study of the band edges with spin–orbit coupling (methods run: r²SCAN+SOC) used 28 vCPU-seconds.", "A calculation may also rest on runs that weren't added for it."]}}